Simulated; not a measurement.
{"formula": "Ba2B2O5", "space_group": "P2_1/c", "property": "elastic stiffness", "method": {"name": "r²SCAN, from the stresses under strains of about 1% with the atoms relaxed, at 0 K", "program": "dft", "known_error": "In our tests of r²SCAN on semiconductors and insulators without moments, the bulk modulus was typically 6% from the measured one (167 crystals), and the shear modulus 4%, mostly too high (57)."}, "notes": ["The constants are the independent ones, in Voigt's notation, with x along a and y in the plane of a and b.", "The first three moduli are a polycrystal's, as Hill's means of Reuss's and Voigt's bounds, and they give the sound speeds and the Debye temperature. The hydrostatic bulk modulus is a single crystal's, in the limit of zero pressure. The minimum conductivity is Cahill's estimate of what vibrations alone would carry in the same solid fully disordered, at high temperature, and isn't the crystal's.", "An elastically stable crystal can still have unstable vibrations.", "The remaining notes are on the crystal's structure and ground state.", "The gap in r²SCAN is typically 20 to 30% too narrow, by our tests."], "structure": {"cell": {"a": 8.467, "b": 5.517, "c": 12.229, "beta": 92.04}, "sites": [["Ba", "4e", 0.1164, 0.0337, 0.3661], ["Ba", "4e", 0.3793, 0.5761, 0.1531], ["B", "4e", 0.1604, 0.0334, 0.079], ["B", "4e", 0.3354, 0.5598, 0.4048], ["O", "4e", 0.1056, 0.6103, 0.6598], ["O", "4e", 0.1483, 0.2222, 0.5731], ["O", "4e", 0.2433, 0.6033, 0.4982], ["O", "4e", 0.3555, 0.1615, 0.8603], ["O", "4e", 0.3904, 0.7329, 0.8586]], "relaxed_in": "r²SCAN", "starting_structure": "a calculated one from the Materials Project"}, "values": {"bulk_modulus_GPa": 65.7, "shear_modulus_GPa": 21.4, "young_modulus_GPa": 57.9, "poisson_ratio": 0.35, "elastically_stable": true, "elastic_constants_GPa": {"C11": 93.1, "C12": 61.8, "C13": 58.5, "C22": 130, "C23": 41.1, "C33": 87.9, "C44": 16.0, "C55": 25.0, "C66": 27.0, "C15": -7.4, "C25": -6.4, "C35": -19.5, "C46": -4.3}, "density_g_per_cm3": 4.38, "hydrostatic_bulk_modulus_GPa": 61.0, "bulk_modulus_bounds_GPa": [61.0, 70.4], "shear_modulus_bounds_GPa": [19.2, 23.6], "universal_anisotropy_index": 1.3, "bulk_over_shear_modulus": 3.07, "young_moduli_along_x_y_z_GPa": [42.4, 88.9, 42.1], "linear_compressibilities_along_x_y_z_per_TPa": [2.86, 3.68, 9.86], "longitudinal_sound_speed_km_per_s": 4.64, "transverse_sound_speed_km_per_s": 2.21, "mean_sound_speed_km_per_s": 2.49, "debye_temperature_K": 295, "minimum_lattice_thermal_conductivity_W_per_m_K": 0.8}, "ground_state": {"method": "r²SCAN", "program": "dft", "energy_above_hull_meV_per_atom": 4, "magnetic_order": "none"}, "run_times": {"this_property": ["r²SCAN relaxation in a fixed cell for the elastic constants, 3 runs (36 atoms, 36 k-points): from 3 s (3 steps) to 4 s (5 steps) on one H100 GPU, summing to 11 s.", "r²SCAN relaxation in a fixed cell for the elastic constants, 5 runs (36 atoms, 36 k-points): from 31 s (6 steps) to 50 s (7 steps) on 16 vCPUs, summing to 3.2 min.", "r²SCAN relaxation in a fixed cell for the elastic constants (36 atoms, 36 k-points, 6 steps): 45 s on 4 vCPUs (AMD EPYC 9R45).", "Together these used 54 vCPU-minutes and 11 s of an H100."]}}